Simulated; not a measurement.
{"formula": "MnPd5Zn4", "space_group": "P4/mmm", "property": "relaxed structure and formation energy", "method": {"name": "r²SCAN", "program": "dft", "known_error": "On magnetic metals in our tests, it missed measured formation enthalpies by 0.08 eV per atom and volumes by 2% on average. Its competing phases and elements may have used any of our builds. Put on one zero, their energies agreed within 0.13 meV per atom in nine of ten, but about one magnetic run in fifty ended in another state."}, "notes": ["A learned potential took the relaxation's first steps, and DFT finished it. No distortion of lower symmetry was looked for, except any that an order of spins or orbitals brings, so the crystal may be unstable against one.", "The hull is built from a list of measured and predicted phases of these elements, in the same method. Most of those were relaxed by a learned potential and then loosely by DFT, which in a few left the potential's cell as it was.", "In our tests the cohesive energies of 22 transition metals missed by 0.4 eV per atom on average, and a compound carries its elements' errors in proportion.", "The states at the Fermi level are averaged over about 0.1 eV.", "A label such as Pd1 counts that element's sites, in the structure's order.", "The formation energy is relative to antiferromagnetic δ-Mn (lower in r²SCAN than its usual form), fcc Pd (ferromagnetic in r²SCAN, unlike the real metal; the moments lower that metal by about 10 meV per Pd atom) and hcp Zn.", "Our list of phases has no other structure of this formula, so none was compared.", "r²SCAN can give a metal moments that are too large, or that the real one lacks, and can choose the wrong order."], "caution": "Some of these results are doubtful; see the notes after them.", "structure": {"cell": {"a": 2.877, "c": 17.036}, "sites": [["Mn", "1a", 0, 0, 0], ["Pd", "1d", 0.5, 0.5, 0.5], ["Pd", "2h", 0.5, 0.5, 0.106], ["Pd", "2h", 0.5, 0.5, 0.3026], ["Zn", "2g", 0, 0, 0.204], ["Zn", "2g", 0, 0, 0.4013]], "relaxed_in": "r²SCAN", "before_relaxation": {"source": "a calculated one from the Alexandria database", "space_group": "P4/mmm", "cell": {"a": 3.143, "c": 14.734}, "sites": [["Mn", "1a", 0, 0, 0], ["Pd", "1d", 0.5, 0.5, 0.5], ["Pd", "2h", 0.5, 0.5, 0.1016], ["Pd", "2h", 0.5, 0.5, 0.3007], ["Zn", "2g", 0, 0, 0.2006], ["Zn", "2g", 0, 0, 0.4003]]}}, "values": {"formation_energy_eV_per_atom": -0.583, "energy_above_hull_meV_per_atom": 2, "cohesive_energy_eV_per_atom": 3.54, "band_gap_eV": 0.0, "states_at_fermi_level_per_eV_per_atom": 0.23, "unenhanced_sommerfeld_coefficient_mJ_per_K2_per_mol_of_atoms": 0.54, "density_g_per_cm3": 9.99, "volume_Å3_per_atom": 14.1, "magnetic_order": "antiferromagnetic", "kind_of_order_is_decided_in_this_method": true, "net_moment_μB_per_formula_unit": 0.0, "dimensions_of_bonding": 3, "is_polar": false, "nearest_neighbours_Å": {"Pd–Zn": 2.63, "Mn–Pd": 2.72}, "neighbours": {"Mn": "8 Pd at 2.72 Å and 4 Mn at 2.88 Å [cuboctahedron]", "Pd1": "8 Zn at 2.64 Å and 4 Pd at 2.88 Å [cuboctahedron]", "Pd2": "4 Zn at 2.63 Å, 4 Mn at 2.72 Å and 4 Pd at 2.88 Å [cuboctahedron]", "Pd3": "8 Zn at 2.64 Å and 4 Pd at 2.88 Å [cuboctahedron]", "Zn1": "8 Pd (4 at 2.63 and 4 at 2.64 Å) and 4 Zn at 2.88 Å [cuboctahedron]", "Zn2": "8 Pd at 2.64 Å and 4 Zn at 2.88 Å [cuboctahedron]"}, "shortest_distances_of_other_pairs_Å": {"Mn–Zn": 3.48}, "lowest_mixture_of_other_formulas": [{"formula": "PdZn", "space_group": "P4/mmm", "share_of_atoms": 0.8, "formation_energy_eV_per_atom": -0.596, "structure_is_from": "the Materials Project"}, {"formula": "MnPd", "space_group": "P4/mmm", "share_of_atoms": 0.2, "formation_energy_eV_per_atom": -0.544, "structure_is_from": "the Materials Project"}], "energy_above_that_mixture_meV_per_atom": 2}, "notes_on_the_results": {"notes": ["The crystal's relaxation moved far from the starting structure.", "Its electrons could fill whole bands, but these overlap the next by at least 1.68 eV."]}, "run_times": {"relaxation_and_ground_state": ["The learned potential PET-OMat, first guess at the structure, which DFT may not use (10 atoms): 10 s on 4 vCPUs (AMD EPYC).", "r²SCAN single point, 11 runs (10 atoms, spin-polarised): from 14 s (64 k-points) to 33 s (576 k-points) on 4 vCPUs (AMD EPYC), summing to 4.5 min.", "r²SCAN single point, 20 runs (spin-polarised): from 13 s (10 atoms, 648 k-points) to 77 s (40 atoms, 128 k-points, light settings) on 16 vCPUs (AMD EPYC), summing to 8.2 min.", "r²SCAN relaxation, 8 runs (spin-polarised): from 14 s (10 atoms, 288 k-points, 5 steps) to 58 s (20 atoms, 144 k-points, 10 steps) on 16 vCPUs (AMD EPYC), summing to 3.9 min.", "r²SCAN single point with band energies (20 atoms, 288 k-points, bands at 103 k-points, spin-polarised): 62 s on 16 vCPUs (AMD EPYC).", "Together these used 3.8 vCPU-hours."]}}